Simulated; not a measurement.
{"formula": "ScZrIr6", "space_group": "P4/mmm", "property": "optical response and colour of a metal", "method": {"name": "r²SCAN", "program": "dft", "known_error": "In our tests on 21 metals, its reflectance near 633 nm missed the measured one by 4 percentage points in the median, but by 19 to 28 in copper, TiN and AuAl₂, and in an earlier test by 38 in VN."}, "notes": ["The spectrum is that of independent particles, without local fields or spin–orbit coupling. The free electrons' damping isn't calculated, but taken as 0.1 eV. The transitions between bands are smeared by 0.1 eV, and their lifetimes, which would smooth peaks and dips, are left out.", "A reflectance is a flat surface's at normal incidence, and the colour is that of its mirror reflection in daylight. They and ε are means over polarisations. The film is free-standing and has that mean ε, and the sunlight is AM1.5G. The sphere is far smaller than the wavelength, and a value for a range is a mean over photon energy. The dip is the lowest clear local minimum from 390 to 750 nm, and its place is only rough.", "The lowest plasmon is taken as the first energy at which ε₁ rises through zero with an ε₂ under 2, or under 5 if that zero is sharp. The strongest peak of energy loss can lie far higher. Over 8 eV ε₁ often grazes zero, so the plasmon can be many eV wide, and another zero could have counted. Its energy hasn't been tested against measurement."], "structure": {"cell": {"a": 3.941, "c": 7.861}, "sites": [["Sc", "1a", 0, 0, 0], ["Zr", "1b", 0, 0, 0.5], ["Ir", "1c", 0.5, 0.5, 0], ["Ir", "1d", 0.5, 0.5, 0.5], ["Ir", "4i", 0, 0.5, 0.2482]], "relaxed_in": "r²SCAN", "starting_structure": "a guess, made by putting other elements into another crystal's structure, and relaxing or resizing it with learned potentials"}, "values": {"unscreened_plasma_energy_of_free_electrons_eV": 5.95, "least_unscreened_plasma_energy_over_polarisations_eV": 5.69, "polarisation_of_plasmon_and_onset": "none, as they are those of the mean ε", "lowest_plasmon_eV": 13.32, "interband_onset_eV": null, "reflectance_percent": {"450 nm": 46, "550 nm": 58, "633 nm": 60, "650 nm": 60}, "permittivity_at_633_nm": {"ε1": -3.3, "ε2": 27}, "dip_in_reflectance": {"wavelength_nm": 460, "reflectance_percent": 45}, "interband_ε2": {"0.5 eV": 46, "0.75 eV": 53, "1 eV": 52, "1.25 eV": 48, "1.5 eV": 27, "2 eV": 26, "3 eV": 20, "5 eV": 13}, "plasmonic_quality_−ε1/ε2_at_633_nm": 0.12, "colour_CIELAB": {"L*": 81, "a*": -1, "b*": 10, "C*": 10}, "sunlight_absorbed_by_an_opaque_piece_percent": 35, "daylight_through_a_10_nm_film_percent": 20, "width_of_hyperbolic_range_eV": 0.0, "absorption_of_a_small_sphere_in_water_um2_per_um3": {"400 to 700 nm": 12, "700 to 1350 nm": 3.9}, "mean_interband_ε2_from_800_to_2500_nm": 48}, "ground_state": {"method": "r²SCAN", "program": "dft", "energy_above_hull_meV_per_atom": 9, "magnetic_order": "none"}, "notes_on_the_results": {"notes": ["The free electrons' plasma energy is 5.95 eV (6.1 across c and 5.7 along c). The mean ε₁ first rises through zero at 2.57 eV, but with an ε₂ of 15 that is too damped to count as a plasmon. The lowest zero that is sharp, or has little loss, is the plasmon at 13.32 eV.", "Up to 8 eV, the mean ε₂ of the transitions between bands has a local peak of 29 at 3.8 eV. It is already over 1 at 0.3 eV, the lowest energy that is looked at, so no onset is given. A clear window, in which it stays under 1 just above the plasmon, is looked for only where the plasmon lies under 5 eV.", "Between 0.5 and 5 eV, a small sphere of it in water absorbs with its most prominent peak at 2.60 eV, where its cross-section for each volume is 17 μm² per μm³ and ε is 0.03 + 14i for the polarisation that absorbs most. By 5 eV that cross-section has risen further, to 35. The sphere's plasmon needs ε₁ near −3.5 and a small ε₂.", "From 3.75 eV to 3.81 eV, ε₁ is negative for one polarisation and positive for another. But to count as hyperbolic it has to be larger in size than ε₂ in both, and no such range is 0.05 eV wide. Within that stretch it comes nearest at 3.78 eV, where ε is −1.8 + 29i across c and 2.4 + 30i along c."]}, "run_times": {"this_property": ["r²SCAN single point with independent-particle optics (8 atoms, 486 k-points, 78 empty bands, k·p interpolation between the k-points): 17 min on 4 vCPUs (AMD EPYC)."]}}